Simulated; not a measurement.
{"fragment": "NH3", "formula": "H3N", "covered_by": "(EtCp)*, 3 in the cell, or 1.9 a nm²", "abbreviations": {"EtCp": "ethylcyclopentadienyl, C7H9"}, "face": "Ir(111)", "about": "Part of a network of reactions for the thermal atomic layer deposition of Ir on itself. The slab was cut from the crystal at rev-vdW-DF2's lattice (a = 3.859 Å), and is 11.1 Å thick, with its lowest 67% of atoms held. In rev-vdW-DF2's tests of this slab with Cl, CO and an adatom, a finer k-mesh than the energies' moved an energy of adsorption by up to 0.02 eV (1.0%), a wider cell (where the site was the same) by 0.05 eV (2.3%), and more held layers by 0.06 eV (2.9%), where the percentages are of those energies' mean size.", "method": "Plane-wave PAW DFT in our DFT code. rev-vdW-DF2 made the structures and vibrations, from starts that learned potentials proposed, and r²SCAN+rVV10, optB88-vdW and RPBE are single points on those structures. optB88-vdW is close kin to rev-vdW-DF2, so their agreement shows little. RPBE has no dispersion, so it binds large fragments too weakly, to the slab and to each other. A star marks what is adsorbed. Energies are electronic, with no zero-point energy unless they say so. PET-MAD ran with D3 dispersion. The slab is Ir150, with its lowest 100 atoms held, in a cell of 1.61 nm² by 30 Å, with a dipole correction. Its k-mesh is 2×2 shifted for structures and 3×3 shifted for energies, which are extrapolated from a Gaussian smearing of 0.2 eV. Each energy had a search for lower electronic states. rev-vdW-DF2's also tested for a magnet, and the other methods have spin only where it found one. In a bond or a structure the slab's atoms are marked (s) and the layer's (l), and z is from the slab's highest atom under the layer alone. Atoms count as bonded within 1.22 times the sum of their covalent radii plus 0.1 Å, and hollows of different stacking aren't told apart. Wavenumbers are with the slab held still, so by the reduced mass the stretch of a bond to one of its atoms is too low, by up to about half where that atom is much the lighter. The layer is held still too, so the stretch of a heavy atom's bond to one of its light atoms can be several times too low. The layer's copies are spectators, and whatever the equation names is added to them. Every structure has that same count, which stay whole on the slab but are arranged anew, and its energy is taken against the layer alone, as its own search arranged it, which needn't be the lowest way. What is added can squeeze the spectators into the rest of a small cell, which can cost more than on a wide face at this coverage. Only a metal atom that is added, bare or in a complex, may bond to spectators, and not if one of its ligands is their like. Any other bond to one counts as another species, and so as another step. Whether such a layer would form, or last at a process's temperature, isn't tested here.", "the_layer_alone_in_rev-vdW-DF2": {"copies_by_their_bonds": {"C to 1 Ir (×5)": 3}}, "known_errors": ["Against 9 binding energies of H, O and small molecules on Ru, Rh and Ir, derived from measurements, the mean absolute error was 0.33 eV (29% of the mean size) in rev-vdW-DF2, 0.49 (43%) in r²SCAN+rVV10, 0.33 (29%) in optB88-vdW and 0.29 (25%) in RPBE. In rev-vdW-DF2, all of them were too strong. RPBE's error is mostly that of NH₃ and two alkanes, which it binds too weakly or not at all. In rev-vdW-DF2, 7 differences between them of over 0.2 eV (0.61 on average) were 25% off, and 100% had the right sign. So rev-vdW-DF2 missed our pass mark (0.2 eV and 25%, with differences under 50% off and 85% right in sign). Trends between faces are barely tested. No measured case had a halogen, a precursor or a large ligand, or was on Mo or a compound.", "That check is of clean faces. Among spectators only two values were checked, water's binding among O on Ru and CO's barrier to burning among O on Rh (with 0.44 of a layer, against the measured 0.5), and the mean absolute error was 0.18 eV (20% of the mean size) in rev-vdW-DF2, 0.33 (37%) in r²SCAN+rVV10, 0.18 (21%) in optB88-vdW and 0.27 (30%) in RPBE. These are too few for a pass.", "A lower arrangement may exist. A fragment that is no step's reactant has seldom had such a start.", "Of 161 random states and tops on covered faces, a search twice as long from another seed found one lower by over 0.1 eV for 29 (18%), by 1.12 eV at most, and only a higher one for 25. It found one for 1 of the 2 that had none.", "In 14 random cases with no spin in the narrower cells, VASP's r²SCAN+rVV10 gave the saddles' heights over their two ends within 0.008 eV of this program's on average (1.0% of their mean size), and 0.04 eV at worst."], "search": "The learned potential PET-MAD relaxed 56 starts, and then 32 changes to the lowest. Another learned potential relaxed the lowest again. DFT relaxed 4 of the proposed structures.", "reaction": "NH3(g) → NH3*", "its_energy_eV": {"covered": {"rev-vdW-DF2": -0.92, "r²SCAN+rVV10": -1.06, "optB88-vdW": -0.94, "RPBE": -0.28, "range": "0.78 eV, 98% of their mean size (0.14 eV without RPBE)", "signs": "agree"}, "clean": {"rev-vdW-DF2": -1.3, "r²SCAN+rVV10": -1.48, "optB88-vdW": -1.28, "RPBE": -0.74}}, "rise_from_the_clean_face_eV": {"rev-vdW-DF2": 0.38, "r²SCAN+rVV10": 0.41, "optB88-vdW": 0.33, "RPBE": 0.46, "range": "0.13 eV, 33% of their mean size (0.08 eV without RPBE)", "signs": "agree"}, "in_rev-vdW-DF2": {"bonded": "N to 1 Ir", "bonded_on_the_clean_face": "N to 1 Ir", "bonds_to_the_slab_Å": {"N1–Ir(s)": [2.15]}, "own_bonds_Å": {"N1–H2": 1.03, "N1–H3": 1.03, "N1–H4": 1.03}, "bader_charge_e": 0.19, "bader_charges_e": {"N1": -0.97, "H2": 0.39, "H3": 0.39, "H4": 0.39}, "work_function_eV": {"the_layer_alone": 3.85, "with_it": 3.61}, "wavenumbers_cm-1": "47 129 132 379 671 673 1136 1562 1563 3293 3418 3419", "to_the_nearest_spectators_Å": ["H4–H(l) 3.07", "H3–H(l) 3.08", "H2–H(l) 3.09"], "structure_Å": "N1 0.00 0.00 2.00; H2 0.87 0.44 2.33; H3 -0.05 -0.97 2.34; H4 -0.81 0.53 2.34; Ir(s) 0.00 0.00 -0.15; H(l) -3.34 -1.22 2.37; H(l) 2.73 -2.27 2.37; H(l) 0.58 3.52 2.36"}, "notes": ["Some of the clean face's values are from a cell of another width."], "run_times": ["a search for a fragment's layers with the learned potential PET-MAD (262 atoms): 4,219 s on 16 vCPUs (AMD EPYC).", "anneals by molecular dynamics, and relaxations with a learned potential, and not DFT (198 atoms): 129 s on one shared H100.", "relaxations with a learned potential, and not DFT, 2 runs (198 to 202 atoms): 2 s each on one shared H100.", "rev-vdW-DF2 relaxation of a slab in our DFT code, 8 runs (198 to 202 atoms): 288 to 1,119 s each on 16 vCPUs (AMD EPYC, Intel Xeon).", "a run of our DFT code that needed more memory, 2 runs (198 atoms): 354 to 375 s each on 16 vCPUs (AMD EPYC).", "rev-vdW-DF2 single point on a slab in our DFT code, with a search for lower electronic states, 3 runs (198 to 202 atoms): 757 to 1,737 s each on 32 vCPUs (AMD EPYC, Intel Xeon).", "a search for a fragment's poses with the learned potential PET-MAD (154 atoms): 183 s on 16 vCPUs (AMD EPYC).", "a search for a fragment's poses among spectators with the learned potential PET-MAD (202 atoms): 951 s on 16 vCPUs (Intel Xeon).", "r²SCAN+rVV10 single point on a slab in our DFT code, with a search for lower electronic states (198 atoms): 1,107 s on 16 vCPUs (AMD EPYC).", "optB88-vdW single point on a slab in our DFT code, with a search for lower electronic states (198 atoms): 340 s on 16 vCPUs (AMD EPYC).", "RPBE single point on a slab in our DFT code, with a search for lower electronic states (198 atoms): 311 s on 16 vCPUs (AMD EPYC).", "rev-vdW-DF2 single point on a slab in our DFT code, with a search for lower electronic states (198 atoms): 130 s on 16 vCPUs (AMD EPYC).", "rev-vdW-DF2 force constants of an adsorbate by finite differences in our DFT code (202 atoms): 1,433 s on 16 vCPUs (AMD EPYC).", "r²SCAN+rVV10 single point on a slab in our DFT code, with a search for lower electronic states (202 atoms): 673 s on 32 vCPUs (Intel Xeon).", "optB88-vdW single point on a slab in our DFT code, with a search for lower electronic states (202 atoms): 153 s on 32 vCPUs (Intel Xeon).", "RPBE single point on a slab in our DFT code, with a search for lower electronic states (202 atoms): 373 s on 32 vCPUs (Intel Xeon)."]}